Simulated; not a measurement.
{"material": "amorphous SiO₂/largely crystalline HfO₂ with an oxide layer of W, at 10.9×10¹⁴ cations/cm²", "family": "thinner and thicker dipole layers between amorphous silica and largely crystalline hafnia", "design": {"dopant": "W", "codopant": null, "share": 50, "cations": 12}, "added_cations_1e14_per_cm2": {"W": 10.88}, "method": "Learned potentials made this structure. NEP89 quenched the two films, and PET-MAD relaxed them, and then, with every mass set to 25 u, melted the middle of the stack at 5000 K, held it at 3200 K for 4.5 ps, cooled it to 1400 K in 9 ps and then to 100 K, and relaxed it. r²SCAN at 500 eV (PAW, Γ point, dipole correction) then relaxed it for up to 12 steps, towards 0.12 eV/Å. Atoms tagged 0 stayed where the potentials put them, and those tagged 2 moved as one body. The undoped stacks' and crystalline oxides' values were calculated beforehand in the DFT code, with the same PAW files. A threshold shift is the vacuum step of a blank, which is the same stack with a layer of HfO₂, less this stack's. Each film's order is measured by the strongest Bragg peak of its outermost 12 cations, which is 1 in a perfect crystal. With only that many atoms, even a glass has a sizeable peak by chance. They are mostly atoms that are held during the melt, so either film can be less ordered nearer the layer. A cell counts only if a chain of bonds to oxygen joins the silica to the hafnia. By our own rule, a bond is within 1.25 times the sum of two covalent radii, or 3.1 Å for Ag, Cd, Hg, Tl, Pb, Bi and Po. This test wasn't applied to the blank's cells, or to those of the check against measurements. The blank's layer has as many cations as this one. What HSE06 adds to the blank is taken from a blank with eight.", "check_against_measurements": "At this dose the method failed its check. With La, Al and Y, mean shifts from the blank were 0.37 V off, where predicting no shift gives 0.29, though the three came out in the measured order. From the stack with no layer, which wasn't the check's zero, they were 0.20 V off. The measured values were interpolated or scaled from other doses, and the other elements and quantities are unchecked at this one. No measured shift was compared for W.", "limits": "There is no silicon channel, gate metal or fixed charge, and the layer was put at the interface by hand. The potentials have no explicit long-range electrostatics. PET-MAD's energies favour large dipoles more than r²SCAN's do, so it probably exaggerates differences between layers. The slab's free faces can set its gap. The melt's height is fixed by an assumed volume for each oxide, which the added thickness mostly repeats.", "zero_of_the_shifts": "The blank only adds HfO₂ to HfO₂, which should shift nothing, yet its vacuum step lies 0.41 ± 0.05 V from that of the stack with no layer, for an unknown cause. So the zero of these shifts is unsure by about that much, and those from the blank were mostly more negative than the measured ones. This layer's mean shift is negative from the blank and positive from the stack with no layer, so the calculation doesn't show which way it moves a threshold.", "threshold_shift_of_all_cells_V": {"mean": -0.392, "standard_error": 0.086, "cells": 108, "mean_from_the_stack_with_no_layer": 0.01}, "r2SCAN": {"vacuum_step_hafnia_less_silica_eV": -1.877, "slab_gap_eV": 2.09, "highest_filled_state_shares": {"O": 0.96, "Si": 0.03, "Hf": 0.0, "W": 0.01}, "lowest_empty_state_shares": {"O": 0.39, "Si": 0.0, "Hf": 0.03, "W": 0.59}, "threshold_shift_V": 0.328, "largest_force_left_eV_per_angstrom": 0.757, "dopants": {"W": {"effective_coordination_number": 4.44, "oxygen_bond_angstrom": 1.833, "share_of_its_oxygens_on_Si": 0.12, "share_of_its_oxygens_on_Hf": 0.58}}, "strongest_Bragg_peak_of_the_outermost": {"Hf": 1.0, "Si": 0.48}, "fewest_bonds_to_cut_to_part_the_films": 5, "Si_O_Si_bridges": 46, "oxygens_on_one_Si": 5, "O_O_bonds": 0}, "structure_from_the_learned_potentials": {"cell_angstrom": [10.5, 10.5, 33.0], "elements": "O Si O Si O O O Si O O Si Si O O Si Si O Si O Si O O O O O O Si O O Si Si O Si O O O O O O O O O Si O Si Si Si Si O O O O O O O O Si Si O O O O Si Si O O Si O O O O Si O O Hf O Hf O O O O O O O Hf Hf O Hf O O O O O O O O O O O Hf O Hf O O O Hf Hf O Hf O Hf O O O O Hf O O O O O Hf Hf Hf O Hf O Hf O O O O O Hf Hf O Hf Hf Hf O Hf O Hf O O O O O W O O O O O O O O O O W O W O O O O W O O W O W O O O O O O W O W W O W O O O O O W W O", "tags": "100110101110011100010110001110011100100000011001011110001000101100111110121121111111111222122111222222212111222122212121222111112221211222211122111111111111111111111111111111111111111111111111", "positions_angstrom": [[5.689, 1.116, 12.221], [8.084, 5.656, 6.679], [2.458, 1.23, 7.875], [1.943, 0.85, 11.97], [4.053, 6.017, 9.955], [4.621, 7.228, 5.584], [2.445, 3.122, 9.91], [8.967, 0.831, 7.263], [4.255, 7.064, 12.296], [5.722, 8.086, 10.434], [2.935, 3.5, 11.399], [7.81, 8.662, 6.88], [7.625, 8.585, 8.513], [8.597, 7.468, 10.354], [3.214, 6.371, 11.306], [6.543, 9.152, 9.574], [8.011, 5.58, 8.307], [2.859, 3.557, 5.846], [8.404, 7.239, 6.352], [7.334, 5.822, 14.948], [5.014, 1.647, 7.321], [10.377, 10.368, 21.913], [2.015, 8.55, 14.922], [6.356, 9.006, 6.248], [0.539, 3.223, 8.043], [4.599, 8.04, 8.047], [5.869, 2.494, 11.367], [8.739, 5.031, 10.843], [6.39, 5.952, 11.789], [5.016, 5.669, 5.998], [3.93, 6.607, 8.473], [7.486, 9.925, 10.637], [1.253, 7.384, 9.319], [2.557, 4.984, 11.865], [9.648, 1.973, 6.314], [4.716, 5.544, 7.576], [1.185, 0.687, 10.559], [10.43, 6.488, 9.031], [6.643, 5.344, 5.914], [5.637, 10.237, 8.837], [2.336, 6.854, 8.231], [2.965, 3.714, 7.457], [6.07, 1.26, 8.468], [7.079, 3.382, 11.954], [5.891, 7.521, 11.97], [10.417, 3.417, 6.524], [4.815, 8.59, 6.518], [4.742, 10.482, 12.855], [9.85, 0.458, 8.557], [9.872, 9.56, 11.124], [2.682, 2.166, 19.067], [2.197, 2.396, 12.333], [1.912, 7.243, 10.815], [3.967, 4.629, 5.251], [7.546, 1.38, 7.821], [0.984, 8.976, 9.123], [8.446, 8.766, 11.293], [3.644, 0.997, 6.733], [3.87, 9.921, 6.303], [9.304, 4.615, 6.294], [4.518, 3.342, 11.547], [1.226, 3.705, 5.542], [8.931, 6.102, 9.599], [7.599, 4.93, 12.032], [8.76, 9.914, 6.475], [3.258, 1.998, 5.486], [0.137, 10.18, 9.79], [6.593, 3.78, 18.322], [6.036, 2.178, 9.79], [8.044, 5.232, 13.606], [3.325, 10.5, 12.074], [2.073, 2.758, 8.409], [8.49, 2.616, 24.128], [3.165, 9.149, 25.927], [4.096, 1.69, 20.617], [8.458, 7.836, 24.129], [1.412, 8.035, 26.213], [4.824, 7.454, 24.156], [1.277, 5.264, 23.891], [10.224, 2.314, 22.26], [5.729, 1.283, 19.255], [10.225, 4.959, 21.999], [5.761, 5.315, 22.668], [5.453, 2.681, 23.958], [4.128, 9.023, 21.241], [3.116, 0.778, 23.706], [4.837, 0.011, 24.397], [10.163, 0.122, 27.316], [8.412, 4.219, 27.742], [4.91, 4.219, 27.749], [2.739, 2.061, 22.065], [8.414, 1.414, 27.691], [1.415, 9.473, 27.74], [10.338, 7.662, 22.147], [9.821, 8.641, 18.557], [7.93, 4.201, 21.084], [10.162, 9.149, 25.926], [8.411, 9.471, 27.742], [4.912, 6.662, 27.692], [3.164, 5.369, 27.318], [10.16, 1.372, 25.731], [3.165, 0.118, 27.318], [1.41, 6.663, 27.685], [1.448, 7.794, 23.995], [1.408, 1.415, 27.688], [9.935, 6.328, 23.628], [3.026, 6.479, 23.664], [6.934, 2.014, 21.943], [6.663, 0.12, 27.318], [3.165, 3.899, 25.927], [8.411, 2.784, 26.216], [0.934, 3.912, 20.136], [6.659, 3.9, 25.928], [3.164, 1.372, 25.736], [4.913, 9.47, 27.745], [1.365, 3.704, 22.55], [6.657, 6.623, 25.736], [1.265, 2.764, 17.073], [6.66, 9.151, 25.926], [5.103, 3.526, 20.714], [10.162, 6.622, 25.732], [8.411, 8.035, 26.216], [6.661, 5.368, 27.32], [2.165, 4.157, 18.45], [8.153, 5.341, 23.767], [6.382, 0.882, 23.645], [9.767, 5.946, 19.126], [7.282, 2.55, 19.99], [1.415, 4.221, 27.742], [3.164, 6.622, 25.734], [4.916, 1.413, 27.694], [3.26, 5.165, 19.772], [8.414, 6.66, 27.686], [4.919, 10.226, 18.218], [6.726, 6.998, 23.493], [10.164, 3.897, 25.926], [4.912, 8.032, 26.217], [1.414, 2.784, 26.214], [10.164, 5.369, 27.315], [1.056, 0.015, 23.923], [7.103, 3.767, 23.049], [1.346, 2.487, 24.154], [4.912, 2.782, 26.218], [6.661, 1.374, 25.734], [4.826, 0.41, 21.978], [7.89, 6.816, 21.546], [8.737, 1.196, 20.263], [3.229, 0.431, 17.161], [4.49, 5.275, 21.082], [5.696, 6.236, 20.166], [1.687, 5.759, 17.496], [0.473, 0.486, 18.874], [3.703, 7.003, 21.744], [5.638, 1.924, 16.492], [3.158, 8.202, 17.524], [8.078, 9.248, 20.31], [5.668, 9.289, 16.589], [3.562, 10.38, 19.77], [3.357, 6.328, 15.455], [10.002, 1.146, 23.591], [3.222, 4.71, 22.483], [1.712, 1.179, 17.743], [7.571, 8.1, 12.477], [6.012, 8.354, 21.959], [0.23, 7.437, 16.418], [7.438, 10.202, 14.595], [5.612, 3.601, 16.869], [5.46, 8.987, 12.893], [4.717, 10.465, 14.486], [1.012, 9.021, 22.356], [6.253, 4.657, 15.483], [0.753, 9.793, 14.707], [7.65, 7.196, 18.68], [3.929, 3.981, 17.337], [0.688, 0.264, 16.256], [9.809, 9.004, 14.324], [1.048, 0.333, 13.243], [2.927, 9.458, 22.867], [9.66, 4.575, 20.186], [6.509, 7.237, 14.751], [9.15, 10.311, 19.17], [9.103, 7.382, 17.273], [9.049, 3.324, 19.053], [7.02, 7.737, 20.304], [8.38, 5.942, 16.206], [1.885, 8.728, 20.844], [5.473, 8.786, 19.532], [8.126, 0.229, 17.872], [8.482, 0.191, 23.646], [2.252, 7.184, 16.44], [6.156, 9.149, 14.858], [8.238, 8.54, 16.398]]}, "structure_after_r2SCAN": {"cell_angstrom": [10.5, 10.5, 33.0], "elements": "O Si O Si O O O Si O O Si Si O O Si Si O Si O Si O O O O O O Si O O Si Si O Si O O O O O O O O O Si O Si Si Si Si O O O O O O O O Si Si O O O O Si Si O O Si O O O O Si O O Hf O Hf O O O O O O O Hf Hf O Hf O O O O O O O O O O O Hf O Hf O O O Hf Hf O Hf O Hf O O O O Hf O O O O O Hf Hf Hf O Hf O Hf O O O O O Hf Hf O Hf Hf Hf O Hf O Hf O O O O O W O O O O O O O O O O W O W O O O O W O O W O W O O O O O O W O W W O W O O O O O W W O", "tags": "100110101110011100010110001110011100100000011001011110001000101100111110121121111111111222122111222222212111222122212121222111112221211222211122111111111111111111111111111111111111111111111111", "positions_angstrom": [[5.684, 1.093, 12.156], [8.084, 5.656, 6.679], [2.458, 1.23, 7.875], [1.889, 0.824, 11.998], [4.038, 5.996, 9.95], [4.621, 7.228, 5.584], [2.432, 3.092, 9.921], [8.967, 0.831, 7.263], [4.26, 7.017, 12.297], [5.71, 8.064, 10.395], [2.891, 3.466, 11.42], [7.81, 8.662, 6.88], [7.625, 8.585, 8.513], [8.57, 7.43, 10.375], [3.203, 6.345, 11.3], [6.535, 9.146, 9.563], [8.011, 5.58, 8.307], [2.859, 3.557, 5.846], [8.404, 7.239, 6.352], [7.393, 5.89, 14.833], [5.014, 1.647, 7.321], [10.263, 9.906, 20.977], [2.101, 8.437, 14.673], [6.356, 9.006, 6.248], [0.539, 3.223, 8.043], [4.599, 8.04, 8.047], [5.836, 2.492, 11.344], [8.761, 4.989, 10.804], [6.4, 5.939, 11.722], [5.016, 5.669, 5.998], [3.93, 6.607, 8.473], [7.468, 9.901, 10.644], [1.255, 7.385, 9.317], [2.529, 4.965, 11.861], [9.648, 1.973, 6.314], [4.716, 5.544, 7.576], [1.14, 0.681, 10.583], [10.43, 6.488, 9.031], [6.643, 5.344, 5.914], [5.637, 10.237, 8.837], [2.336, 6.854, 8.231], [2.965, 3.714, 7.457], [6.07, 1.26, 8.468], [7.056, 3.372, 11.919], [5.872, 7.498, 11.924], [10.417, 3.417, 6.524], [4.815, 8.59, 6.518], [4.72, 10.479, 12.782], [9.85, 0.458, 8.557], [9.855, 9.528, 11.105], [2.543, 2.109, 18.701], [2.125, 2.377, 12.361], [1.913, 7.237, 10.815], [3.967, 4.629, 5.251], [7.546, 1.38, 7.821], [0.984, 8.976, 9.123], [8.432, 8.745, 11.293], [3.644, 0.997, 6.733], [3.87, 9.921, 6.303], [9.304, 4.615, 6.294], [4.473, 3.307, 11.593], [1.226, 3.705, 5.542], [8.937, 6.088, 9.589], [7.6, 4.908, 11.967], [8.76, 9.914, 6.475], [3.258, 1.998, 5.486], [0.121, 10.172, 9.786], [6.249, 3.585, 18.062], [5.993, 2.21, 9.763], [8.072, 5.24, 13.515], [3.293, 10.509, 12.037], [2.073, 2.758, 8.409], [8.205, 2.376, 23.814], [2.865, 8.897, 25.61], [3.839, 1.456, 20.277], [8.172, 7.573, 23.811], [1.113, 7.783, 25.895], [4.533, 7.222, 23.846], [0.982, 4.979, 23.588], [9.996, 1.954, 21.934], [5.434, 0.994, 18.912], [9.936, 4.65, 21.686], [5.474, 5.064, 22.363], [5.135, 2.435, 23.663], [3.915, 8.785, 21.0], [2.749, 0.571, 23.361], [4.47, -0.219, 24.07], [9.864, -0.13, 26.998], [8.112, 3.967, 27.424], [4.611, 3.967, 27.432], [2.454, 1.83, 21.718], [8.115, 1.161, 27.373], [1.115, 9.221, 27.422], [10.017, 7.361, 21.812], [9.762, 8.45, 18.569], [7.656, 3.913, 20.779], [9.862, 8.897, 25.609], [8.112, 9.219, 27.424], [4.613, 6.41, 27.374], [2.864, 5.117, 27.0], [9.86, 1.12, 25.413], [2.865, -0.134, 27.001], [1.11, 6.411, 27.367], [1.206, 7.528, 23.63], [1.109, 1.163, 27.37], [9.652, 6.044, 23.308], [2.734, 6.199, 23.367], [6.526, 1.793, 21.615], [6.363, -0.132, 27.0], [2.866, 3.647, 25.609], [8.111, 2.532, 25.898], [0.659, 3.656, 19.766], [6.359, 3.648, 25.611], [2.865, 1.12, 25.418], [4.614, 9.218, 27.427], [1.109, 3.448, 22.213], [6.358, 6.371, 25.418], [0.973, 2.671, 16.789], [6.361, 8.899, 25.608], [4.817, 3.318, 20.367], [9.863, 6.369, 25.414], [8.112, 7.782, 25.898], [6.362, 5.116, 27.002], [1.912, 4.087, 18.059], [7.867, 5.082, 23.437], [6.011, 0.63, 23.288], [9.579, 5.699, 18.823], [6.946, 2.311, 19.643], [1.116, 3.969, 27.424], [2.864, 6.37, 25.416], [4.616, 1.161, 27.376], [2.965, 5.009, 19.464], [8.114, 6.408, 27.368], [4.545, 9.863, 17.938], [6.439, 6.767, 23.161], [9.864, 3.645, 25.609], [4.613, 7.78, 25.899], [1.115, 2.531, 25.897], [9.864, 5.117, 26.997], [0.567, -0.248, 23.403], [6.783, 3.54, 22.7], [1.115, 2.222, 23.837], [4.612, 2.53, 25.901], [6.362, 1.122, 25.416], [4.551, 0.181, 21.689], [7.606, 6.57, 21.2], [8.462, 1.091, 20.175], [3.012, 0.314, 16.852], [4.236, 5.074, 20.739], [5.468, 5.998, 19.822], [1.497, 5.814, 17.208], [0.436, 0.405, 18.732], [3.554, 6.746, 21.494], [5.485, 2.129, 15.834], [3.251, 8.157, 17.324], [7.792, 9.093, 20.047], [5.797, 9.368, 16.465], [3.234, 10.14, 19.548], [3.364, 6.232, 15.311], [9.629, 0.965, 23.343], [2.923, 4.47, 22.13], [1.498, 1.084, 17.442], [7.527, 8.097, 12.477], [5.804, 8.176, 21.696], [0.302, 7.782, 16.185], [7.524, 10.28, 14.428], [5.376, 3.676, 16.53], [5.434, 8.989, 12.807], [4.763, 10.46, 14.41], [0.742, 8.679, 21.82], [6.224, 4.866, 15.398], [0.648, 9.513, 14.597], [7.529, 7.089, 18.375], [3.631, 3.96, 16.934], [0.444, 0.093, 16.074], [9.774, 8.759, 13.954], [1.054, 0.208, 13.276], [2.548, 9.302, 22.447], [9.397, 4.301, 19.845], [6.572, 7.301, 14.68], [9.145, 10.205, 19.235], [9.157, 7.427, 17.125], [8.717, 3.11, 18.693], [6.801, 7.56, 19.962], [8.525, 6.0, 16.011], [1.746, 8.127, 20.484], [5.179, 8.493, 19.282], [8.368, 0.173, 17.792], [8.209, -0.064, 23.139], [2.282, 7.176, 16.221], [6.254, 9.213, 14.714], [8.3, 8.614, 16.304]]}, "notes_on_the_results": {"note": "This is one small cell. Its step scatters from cell to cell by 0.6 to 1.2 V, depending on the layer, so only the mean of many is a prediction. A state's shares are as the DFT code divides it among the atoms, and another division would give other shares. In 25 of the 108 cells in the mean, cutting 3 bonds or fewer would part the two films. The other 83 have a mean shift of −0.36 ± 0.10 V."}, "run_times": ["melt and quench of 2 cells with the learned potential PET-MAD, 64 runs (192 atoms): 2,823 to 6,207 s each on 4 vCPUs (AMD EPYC, Intel Xeon).", "r²SCAN relaxation, 128 runs (192 atoms): 179 to 1,510 s each on 16 vCPUs (AMD EPYC, Intel Xeon).", "HSE06 single point, 4 runs (192 atoms): 663 to 1,367 s each on 16 vCPUs (AMD EPYC, Intel Xeon)."]}